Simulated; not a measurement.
{"formula": "Na2MgCdCl6", "space_group": "R3", "property": "spin–orbit splittings at the band edges", "method": {"name": "r²SCAN with spin–orbit coupling", "program": "our DFT code", "known_error": "In our tests on 11 semiconductors with no atom heavier than tellurium, r²SCAN's split-off energies were typically 5% under the measured ones (in Carrier and Wei, arXiv:cond-mat/0403409), while its gaps are usually too narrow, and its spin splittings have had only one test against measurement (Sakano et al., arXiv:1205.3005)."}, "notes": ["The bands, and so the gap, were made self-consistent with spin–orbit coupling, with no atom moved.", "Coordinates of k are in the reciprocal axes of the conventional cell.", "The remaining notes are on the crystal's structure and ground state.", "The gap of a halide in r²SCAN is typically 25 to 35% too narrow, by our tests."], "structure": {"cell": {"a": 6.752, "c": 17.767}, "sites": [["Na", "3a", 0, 0, 0], ["Na", "3a", 0, 0, 0.497], ["Mg", "3a", 0, 0, 0.7009], ["Cd", "3a", 0, 0, 0.2028], ["Cl", "9b", 0.0461, 0.7115, 0.7748], ["Cl", "9b", 0.0534, 0.3538, 0.2782]], "relaxed_in": "r²SCAN", "starting_structure": "a calculated one from the Alexandria database"}, "values": {"r²SCAN_gap_without_the_coupling_eV": 4.47, "r²SCAN_gap_with_the_coupling_eV": 4.45, "valence_top_at": "near k = (0.17, 0.14, 0.09)", "conduction_bottom_at": "Γ", "valence_spin_splitting_meV": 16, "conduction_spin_splitting_meV": 0, "conduction_spin_splitting_coefficient_α_eV_Å": "under 0.05"}, "ground_state": {"method": "r²SCAN", "program": "our DFT code", "energy_above_hull_meV_per_atom": 25, "magnetic_order": "none"}, "repeats": [{"of": "a study of the band edges with spin–orbit coupling", "report": ["VASP calculated the crystal again in r²SCAN with spin–orbit coupling, self-consistently and with no atom moved. VASP's levels were taken at the k-points of our DFT code's edges. The bands without the coupling are our DFT code's, and so is the finding of which levels have opposed spins.", "Band gap with the coupling: 4.44 eV, indirect, from a point near k = (0.17, 0.14, 0.09) to Γ. At the conduction edge's k-point the direct gap is only 70 meV wider. Here k is in the reciprocal axes of the conventional cell.", "Without the coupling, neither edge is a threefold level that lies clear of the other bands, so no split-off energy is given.", "Spins at the valence edge: the band's two branches lie 16 meV apart. The edge is a valley away from the k-points at which time reversal makes them meet, so it has no linear coefficient.", "Spins at the conduction edge: the band's two branches lie within 1 meV of each other. Near Γ they have no splitting that is linear in k, or one with a coefficient under 0.05 eV Å."]}], "notes_on_the_results": {"notes": ["Without the coupling, neither edge is a threefold level that lies clear of the other bands, so no split-off energy is given.", "Spins at the valence edge: the band's two branches lie 16 meV apart. The edge is a valley away from the k-points at which time reversal makes them meet, so it has no linear coefficient. Of such points the band comes nearest to the edge at the zone-boundary point k = (0.5, 0, 0.5), 40 meV lower, near which its branches part by 2αk, with α of 0.06 eV Å roughly along [0 3 −1] and next to nothing across it.", "Spins at the conduction edge: the band's two branches lie within 1 meV of each other. Near Γ they have no splitting that is linear in k, or one with a coefficient under 0.05 eV Å."]}, "run_times": {"this_property": ["Our DFT code, r²SCAN+SOC single point with band energies (10 atoms, 50 k-points, with a search for the band edges over many further k-points): 10 s on 16 vCPUs (AMD EPYC)."]}}